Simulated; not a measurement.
{"formula": "TbBr", "space_group": "R-3m", "property": "band gap and magnetic moments under pressure", "method": {"name": "r²SCAN+rVV10, from cells of slightly less and more volume with the shape and atoms relaxed, at 0 K", "program": "our DFT code", "known_error": "In our tests of r²SCAN on nine mostly stiff crystals without moments, the gap's dE/d ln V was on average 1.0 eV from the measured one and its dE/dP 7 meV per GPa, though a soft crystal's error per GPa can be many times that, and those tests say nothing of a magnet's slopes; none of those tests used our PAW files with 4f in the core."}, "notes": ["Its molecules, chains or layers are only weakly bound to one another, so the modulus, and any slope per GPa, is rough.", "With 4f held in the core, the band edges are those of the other electrons, and the real crystal may have a 4f level between them.", "The remaining notes are on the crystal's structure and ground state.", "Tb is calculated as trivalent, with its 4f electrons held in the core, so their moment and levels are left out. Its PAW file is pslibrary's, regenerated with an added f projector that was set by agreement with VASP.", "r²SCAN+rVV10 can choose the wrong magnetic order, or give one to a crystal that really has none."], "caution": "Some of these results are doubtful; see the notes after them.", "values": {"gap_slope_with_pressure_meV_per_GPa": -4.8, "gap_slope_with_log_volume_eV": 0.13, "least_direct_gap_slope_with_log_volume_eV": -0.47, "log_moment_slope_with_log_volume": -0.01, "hydrostatic_bulk_modulus_GPa": 27.1}, "structure": {"cell": {"a": 3.776, "c": 29.366}, "sites": [["Tb", "6c", 0, 0, 0.1196], ["Br", "6c", 0, 0, 0.3876]], "relaxed_in": "r²SCAN+rVV10", "starting_structure": "a calculated one from the Materials Project"}, "ground_state": {"method": "r²SCAN+rVV10", "program": "our DFT code", "energy_above_hull_meV_per_atom": 13, "band_gap_eV": 0.64, "magnetic_order_without_4f_moments": "antiferromagnetic"}, "notes_on_the_results": {"notes": ["With 2% less and more volume (steps of 0.02 in ln V), and the shape and atoms relaxed, in the same magnetic order, the pressure changes by +0.60 and −0.48 GPa, which is a bulk modulus of 27.1 GPa. Each 1% of volume changes a by 0.21% and c by 0.57%.", "The r²SCAN+rVV10 gap changes by −3 meV when squeezed and by +2 meV when stretched, so dE/d ln V is 0.13 eV and dE/dP is −4.8 meV per GPa.", "The least direct gap changes by +9 meV when squeezed and by −9 meV when stretched, so its dE/d ln V is −0.47 eV and its dE/dP is 17.4 meV per GPa.", "The integral of the spin density's size, which is 0.34 μB per atom, changes by +0.03% when squeezed and by 0.00% when stretched, so d ln m/d ln V is −0.01.", "A slope of under 1 eV in the volume is within the method's error, so even its sign is unsure.", "The remaining notes are on the crystal's structure and ground state.", "An estimate puts this formula's other structure higher. It rests on a stored DFT result in our DFT code's r²SCAN, shifted by a fit to the scale of our DFT code's r²SCAN+rVV10. Only the shift depends on a structure that a learned potential relaxed.", "Where a spin is spread over several atoms, as here, the gap in r²SCAN+rVV10 was typically about half of HSE06's in our tests."]}, "run_times": {"this_property": ["Our DFT code, r²SCAN+rVV10 relaxation in a fixed cell, 7 runs (4 atoms, 432 k-points, spin-polarised): from 9 s (1 step) to 22 s (4 steps) on 16 vCPUs (AMD EPYC), summing to 1.7 min.", "Our DFT code, r²SCAN+rVV10 single point with band energies, 3 runs (4 atoms, 432 k-points, bands at 40 k-points, spin-polarised): 17 to 20 s each on 4 vCPUs (AMD EPYC), summing to 55 s.", "Together these used 31 vCPU-minutes."]}}